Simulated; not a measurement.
{"film": "amorphous In–Ga oxide (In:Ga = 1:1)", "defect": "one H in an oxygen vacancy", "method": "Plane-wave PAW DFT in VASP 6.6.1, with the potentials In_d, Ga_d_GW, Zn, O and H, at 450 eV, in a periodic amorphous cell of about 72 metal atoms, made self-consistent at the one k-point (¼, ¼, ¼). Each run begins with a rough one in PBEsol, which in a charged cell gives a BRMIX warning, as it starts from neutral atoms. Every run is a single point at a structure that r²SCAN relaxed in our DFT code, in a cell that a learned potential had quenched. A defect's structure is a minimum from a search about one site. It needn't be the lowest there, nor its charge the stable one. The cell has one defect for about 100 O, and a uniform background cancels any charge. Its O are matched to the perfect film's by the least movement, which also names any vacant site, and a distance from the defect is from the nearest of that site and its H. r²SCAN and LAK are meta-GGAs, and HSE06 is a screened hybrid. A hyperfine coupling, as ESR or ENDOR sees it, is between the cell's one unpaired electron and a nucleus, with the atoms at rest, scalar relativity and no spin–orbit coupling. It has an isotropic (Fermi contact) part and a dipolar one, and its principal values include both. The core's polarisation is included for O, and left out for the metals. The nuclear g-factors are 5.586 for ¹H, −0.758 for ¹⁷O, 1.231 for ¹¹⁵In, 1.344 for ⁶⁹Ga and 0.350 for ⁶⁷Zn, from PySCF's table. An atom's spin is that within its own sphere, so the atoms' spins add up to less than one, and H's small sphere holds only about 37% of a neutral H atom's. The spread is the share of the atoms over which the spin lies, by the participation ratio of their spins' sizes. The pattern's standard deviation is that in field of all the ESR lines together, resolved splittings included, from the couplings of all the cell's In, Ga and H, taken as those isotopes, over all directions, at a g of 2 and in a much greater field. It isn't one line's width, and where one nucleus gives most of it, ESR may see separate lines. In, Ga and Zn count as bonded to O within 2.65, 2.35 and 2.5 Å, and to H within 2.45, 2.2 and 2.25, and H to O within 1.3.", "film's_making": "The film is modelled by 8 cubic, periodic and stoichiometric cells of 180 atoms, with no surface and no hydrogen of their own. A learned potential cooled each from a melt, at 10 K/ps from 1,900 to 700 K, at no pressure. r²SCAN relaxed the cells to zero pressure, though a cube keeps a shear stress of about 1 GPa, and aged them: it put a vacancy (neutral, and +2) or a proton at each O, or a hydride beside each metal atom, relaxed, undid that and relaxed again, and kept any form that was over 0.04 eV lower with no O–O or metal–metal bond. A wider search can still find lower ones. A sputtered or ALD film isn't made so, and its structure may differ.", "known_errors": "Such a form is almost never the stable one, and many sites have none. Of about 2,100, 99% lay over the mean of the two neighbouring charges in HSE06, and a neutral H atom by 1.7 to 3.2 eV. In eight small radicals in r²SCAN, each element's largest principal values were on average within 3% of those of PySCF with all electrons. In another, whose spin lies in a p orbital of O, r²SCAN's isotropic part there was 50% too large, and HSE06's 4%. At a Zn with spin in its d shell, the core's term that is left out can exceed the isotropic coupling. In six defects' cells in r²SCAN, four k-points moved the largest isotropic coupling by at most 3%, though in three the gap closed, so a larger cell, which wasn't tried, might not hold the electron so. LAK's and HSE06's values are at r²SCAN's structure, and would differ at their own. No second code has repeated a film.", "lab_check": "Against the largest principal values at ten nuclei, of interstitial Zn in ZnSe, H in CaF₂, muonium in MgO and the radicals ZnH, GaO and InO, HSE06's median miss was 5%, with eight within 30%, which passes our bars of 15% and three quarters. r²SCAN's was 5%, and LAK's 6%. But the only Ga and In among them, in GaO and InO, were 46 and 68% too small in HSE06, 30 and 44% in r²SCAN, and 10 and 12% in LAK. We found no measured coupling of a vacancy, or in a film.", "series": "Hyperfine couplings: single H atoms in oxygen vacancies in amorphous In–Ga oxide (In:Ga = 1:1)", "cell": {"name": "cell 6, site 109", "atoms_with_no_defect": "In36 Ga36 O108", "side_Å": 13.23, "film's_density_g/cm³": 6.02}, "charge": "0", "hydrogen_is": "H on metal", "metals_about_the_vacant_site_in_the_perfect_film": "InGa2", "atoms_within_4_Å_of_the_defect_or_described_below,_by_their_numbers_in_this_cell,_xyz_in_Å": "the vacant site: 0.68 -0.12 -0.22; H 179: 0.00 0.00 0.00; Ga 63: -1.17 0.76 0.78; Ga 48: 2.67 -0.44 0.06; In 12: 0.59 -0.92 -2.46; O 128: 2.59 -0.47 -1.72; O 120: 0.42 1.28 -2.31; In 2: 1.56 1.69 1.54; O 173: -2.14 -0.65 1.48; O 169: -0.49 1.46 2.42; O 75: 2.47 -1.89 1.16; O 74: -1.95 2.11 -0.18; O 89: -0.79 -2.54 -1.44; In 4: -1.99 -2.28 0.23; O 162: 0.72 2.97 0.14; O 83: 2.07 -0.02 2.99; In 31: 1.54 3.03 -1.79; O 93: 4.22 0.04 0.92; O 166: -1.12 -0.38 -3.57; Ga 64: -0.93 3.65 -0.35; Ga 56: -0.89 1.51 -3.51; O 144: 1.46 -2.72 -3.14", "about_this_form": ["This form is a separate and much higher structure, and not the next lower charge's form with one electron fewer."], "electrons": "one more than O²⁻, OH⁻, H⁻ and H₂ need", "energy_over_the_mean_of_the_two_neighbouring_charges'_forms_in_HSE06_in_dft,_which_is_positive_if_this_form_is_never_the_stable_one_eV": 2.38, "spin's_spread": {"r²SCAN": 0.043, "LAK": 0.043, "HSE06": 0.039}, "atom_with_the_most_spin_in_its_sphere": {"r²SCAN": "In 2", "LAK": "In 2", "HSE06": "In 2"}, "nuclei,_which_are_any_H_and_the_atoms_with_the_most_spin_or_contact_density": [{"nucleus": "¹H of atom 179", "neighbours_(and_how_many_O_each_metal_has)": "Ga at 1.60 Å (3 O); nearest O at 2.67 and 2.68 Å", "spin_in_s,_p_and_d": {"r²SCAN": "0.014 0.001 0.000", "LAK": "0.012 0.001 0.000", "HSE06": "0.012 0.001 0.000"}, "isotropic_coupling_MHz": {"r²SCAN": 54.6, "LAK": 49.9, "HSE06": 48.2}, "principal_values_MHz": {"r²SCAN": [50.0, 51.4, 62.3], "LAK": [45.3, 46.7, 57.9], "HSE06": [43.3, 44.8, 56.7]}}, {"nucleus": "¹¹⁵In of atom 2", "neighbours": "O at 2.01, 2.08, 2.24 and 2.30 Å; nearest metal Ga at 2.82 Å", "from_the_defect_Å": 2.66, "in_the_perfect_film": "O at 2.04, 2.08, 2.14, 2.20 and 2.24 Å; nearest metal In at 3.24 Å", "moved_from_there_Å": 2.37, "spin_in_s,_p_and_d": {"r²SCAN": "0.091 0.075 0.012", "LAK": "0.095 0.084 0.009", "HSE06": "0.106 0.078 0.014"}, "isotropic_coupling_MHz": {"r²SCAN": 2786, "LAK": 2722, "HSE06": 2937}, "principal_values_MHz": {"r²SCAN": [2702, 2711, 2945], "LAK": [2634, 2641, 2892], "HSE06": [2848, 2855, 3110]}}, {"nucleus": "⁶⁹Ga of atom 48", "neighbours": "O at 1.79, 1.83 and 1.84 Å; nearest metal Ga at 2.75 Å", "from_the_defect_Å": 2.03, "in_the_perfect_film": "O at 1.83, 1.83, 1.85 and 1.88 Å; nearest metal Ga at 2.75 Å", "moved_from_there_Å": 0.2, "spin_in_s,_p_and_d": {"r²SCAN": "0.035 0.068 0.018", "LAK": "0.036 0.069 0.018", "HSE06": "0.036 0.071 0.019"}, "isotropic_coupling_MHz": {"r²SCAN": 663, "LAK": 671, "HSE06": 660}, "principal_values_MHz": {"r²SCAN": [608, 616, 764], "LAK": [611, 619, 782], "HSE06": [604, 611, 764]}}, {"nucleus": "¹⁷O of atom 93", "neighbours_(and_how_many_O_each_metal_has)": "Ga at 1.84 Å (4 O), Ga at 1.84 Å (3 O), Ga at 2.06 Å (6 O)", "from_the_defect_Å": 3.72, "in_the_perfect_film": "Ga at 1.82 Å (4 O), Ga at 1.83 Å (4 O), Ga at 2.10 Å (6 O)", "moved_from_there_Å": 0.3, "spin_in_s,_p_and_d": {"r²SCAN": "0.005 0.076 0.000", "LAK": "0.005 0.079 0.000", "HSE06": "0.005 0.074 0.000"}, "isotropic_coupling_MHz": {"r²SCAN": -43.3, "LAK": -47.6, "HSE06": -41.0}, "principal_values_MHz": {"r²SCAN": [-27.6, -27.9, -74.4], "LAK": [-32.4, -32.6, -77.8], "HSE06": [-25.5, -25.9, -71.7]}}, {"nucleus": "¹⁷O of atom 83", "neighbours_(and_how_many_O_each_metal_has)": "Ga at 1.92 Å (5 O), Ga at 1.99 Å (6 O), Ga at 2.11 Å (5 O), In at 2.30 Å (4 O)", "from_the_defect_Å": 3.49, "in_the_perfect_film": "Ga at 1.86 Å (5 O), Ga at 1.94 Å (6 O), Ga at 1.96 Å (5 O)", "moved_from_there_Å": 0.17, "spin_in_s,_p_and_d": {"r²SCAN": "0.005 0.065 0.000", "LAK": "0.005 0.064 0.000", "HSE06": "0.006 0.065 0.000"}, "isotropic_coupling_MHz": {"r²SCAN": -44.7, "LAK": -47.1, "HSE06": -45.3}, "principal_values_MHz": {"r²SCAN": [-31.9, -32.0, -70.4], "LAK": [-35.1, -35.1, -71.1], "HSE06": [-32.2, -32.4, -71.3]}}, {"nucleus": "⁶⁹Ga of atom 63", "neighbours": "O at 1.82, 1.85 and 1.91 Å; H at 1.60 Å; nearest metal In at 2.94 Å", "from_the_defect_Å": 1.6, "in_the_perfect_film": "O at 1.85, 1.85, 1.89 and 1.90 Å; nearest metal Ga at 3.00 Å", "moved_from_there_Å": 0.61, "spin_in_s,_p_and_d": {"r²SCAN": "0.007 0.010 0.003", "LAK": "0.008 0.010 0.002", "HSE06": "0.007 0.010 0.002"}, "isotropic_coupling_MHz": {"r²SCAN": 136, "LAK": 139, "HSE06": 133}, "principal_values_MHz": {"r²SCAN": [128, 128, 151], "LAK": [131, 132, 155], "HSE06": [125, 126, 148]}}, {"nucleus": "⁶⁹Ga of atom 64", "neighbours": "O at 1.84, 1.85, 1.86 and 1.91 Å; nearest metal In at 2.92 Å", "from_the_defect_Å": 3.78, "in_the_perfect_film": "O at 1.83, 1.83, 1.87 and 1.88 Å; nearest metal In at 2.94 Å", "moved_from_there_Å": 0.35, "spin_in_s,_p_and_d": {"r²SCAN": "0.004 0.007 0.001", "LAK": "0.004 0.007 0.001", "HSE06": "0.004 0.007 0.001"}, "isotropic_coupling_MHz": {"r²SCAN": 84.5, "LAK": 79.8, "HSE06": 72.4}, "principal_values_MHz": {"r²SCAN": [79.7, 80.0, 93.6], "LAK": [74.9, 75.2, 89.3], "HSE06": [67.7, 68.0, 81.4]}}], "ESR_pattern's_standard_deviation_mT": {"whole": {"r²SCAN": 287.5, "LAK": 281.0, "HSE06": 302.9}, "without_the_nucleus_that_adds_most": {"r²SCAN": 28.0, "LAK": 28.1, "HSE06": 27.5}}, "run_times": ["r²SCAN single point with spin, and hyperfine couplings, in VASP (180 atoms): 2,608 s on 16 vCPUs (AMD EPYC).", "LAK single point with spin, and hyperfine couplings, in VASP (180 atoms): 4,107 s on 16 vCPUs (AMD EPYC).", "HSE06 single point with spin, and hyperfine couplings, in VASP (180 atoms): 4,374 s on 32 vCPUs (AMD EPYC)."]}